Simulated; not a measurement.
{"formula": "MnSn2Se3", "space_group": "Pnma", "property": "magnetic ordering temperature, exchange couplings and magnons", "method": {"name": "r²SCAN linear response, with a classical Monte Carlo", "program": "The DFT code and UppASD 6.0.2"}, "notes": ["These values belong to the calculated collinear order, which may well not be the real one, and another order would have others.", "The spins are turned slightly, with all the electrons free to relax, and the energy is mapped on E = −Σ J e·e over pairs of unit vectors, so a positive J favours parallel spins.", "The model leaves out anisotropy, which can hold a collinear order against a small gain.", "The Curie–Weiss temperature is much rougher than an ordering temperature, and can have the wrong sign where couplings compete.", "A coupling's neighbours are the number of such pairs that an atom of its first site has, on average.", "With the same couplings, quantum spins S would have mean-field and Curie–Weiss temperatures (S + 1)/S times as large as these classical ones.", "The values leave out spin–orbit coupling.", "The remaining notes are on the crystal's structure and ground state.", "Without a U, the gap in r²SCAN+rVV10 of a compound with moments on an open d shell can be several times too narrow.", "r²SCAN+rVV10 can choose the wrong magnetic order, or give one to a crystal that really has none."], "structure": {"cell": {"a": 8.817, "b": 4.155, "c": 17.6}, "sites": [["Mn", "4c", 0.1247, 0.25, 0.1307], ["Sn", "4c", 0.0688, 0.25, 0.7378], ["Sn", "4c", 0.1973, 0.25, 0.4584], ["Se", "4c", 0.0268, 0.25, 0.8952], ["Se", "4c", 0.1498, 0.25, 0.2735], ["Se", "4c", 0.3724, 0.25, 0.0614]], "relaxed_in": "r²SCAN+rVV10", "starting_structure": "a calculated one from the Alexandria database"}, "values": {"neel_temperature_K": 62, "mean_field_temperature_K": 206, "curie_weiss_temperature_K": -242, "model_keeps_the_order": false, "magnon_bandwidth_meV": null, "mean_spins_with_what_they_induce_μB": {"Mn": 4.91}, "chief_couplings": [{"pair": "Mn–Mn", "distance_Å": 4.15, "neighbours": 2, "spins": "opposed", "J_meV": -24.2}, {"pair": "Mn–Mn", "distance_Å": 5.51, "neighbours": 2, "spins": "half opposed", "J_meV": -0.8}, {"pair": "Mn–Mn", "distance_Å": 6.09, "neighbours": 2, "spins": "parallel", "J_meV": -1.0}, {"pair": "Mn–Mn", "distance_Å": 7.37, "neighbours": 4, "spins": "opposed", "J_meV": -1.3}, {"pair": "Mn–Mn", "distance_Å": 8.05, "neighbours": 2, "spins": "half opposed", "J_meV": -1.9}]}, "ground_state": {"method": "r²SCAN+rVV10", "program": "dft", "energy_above_hull_meV_per_atom": 96, "magnetic_order": "antiferromagnetic"}, "notes_on_the_results": {"notes": ["In this calculation it is an insulator.", "All of one atom's couplings add up to: Mn +53.1 meV. In such a sum each counts as positive where it favours this order. The model fades them out between 7 and 14 Å, and each sum is of the faded ones, though the chief couplings are given whole. In the model, parallel spins lie 58 meV per spin above this order, with the structure held.", "Cooling periodic samples in UppASD finds nothing that counts as another order, but minimising the model's energy in our own scripts finds a coplanar state, such as a spiral, 0.09 meV per spin below this order. That gain is 0.3% of that state's energy. In that state the Mn–Mn pairs at 8.05 Å that are parallel in this order have a mean cosine of −0.12, and the Mn–Mn pairs at 8.05 Å that are opposed in this order have a mean cosine of −0.12.", "In a classical Monte Carlo (UppASD) a sample that wasn't shaped for the lower state orders at 62 K, against 206 K in mean field. That state isn't the collinear order that was calculated, but is nearly level with it and has no net moment either, so those temperatures are taken for the crystal's. In one direction its order has next to no stiffness, since its layers or chains are hardly coupled or since couplings cancel, and a lone layer or chain of such spins never quite orders. So the Monte Carlo's figure is only an estimate: the temperature at which the order spreads across the finite sample that was simulated, or across one of its layers. Whether and where the real crystal orders would depend on its anisotropy and on quantum fluctuations, which are left out.", "The response is on a k-mesh of 24 points, with a smearing of 0.05 eV.", "For Cr, Mn, Fe and Ni, r²SCAN's couplings are usually too strong (judging by Alaei et al., arXiv:2504.15764). Classical spins order too low, which partly hides that in the temperature."]}, "run_times": {"this_property": ["r²SCAN single point (48 atoms, 18 k-points, spin-polarised, light settings): 24 s on 16 vCPUs (AMD EPYC).", "r²SCAN single point with exchange couplings (48 atoms, 24 k-points, spin-polarised): 13 min on 60 vCPUs (Intel Xeon).", "UppASD, classical Heisenberg Monte Carlo temperature scan with the model's ground state (8 spins and 280 couplings per cell, supercells of some thousands of spins): 4.2 min on 2 vCPUs (AMD EPYC).", "Together these used 13 vCPU-hours."]}}